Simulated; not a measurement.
{"formula": "Li2MnNpCl8", "space_group": "P2/m", "property": "Bader charges", "method": {"name": "r²SCAN+U (U = 1.7 eV on Mn and 1 eV on Np), with Bader's analysis of the density", "program": "our DFT code", "known_error": "In our tests on over 100 crystals, our DFT code's and VASP's mean charges of an element differed by 0.01 e in the median, and by about 0.3 e at most, in perchlorates, where our DFT code's match a calculation with all the electrons."}, "notes": ["Sites are numbered by element in the order of the structure's list, and are given only where an element's atoms differ by 0.05 e or more.", "A Bader charge is not an oxidation state: in a salt it's usually smaller, and in an alloy it also counts how the atoms share the space.", "Our own script averages the atoms' charges, and gives any maximum of the density on a bond between two like atoms of a non-metal or metalloid to those atoms.", "The values leave out spin–orbit coupling.", "The remaining notes are on the crystal's structure and ground state.", "The ground state's moments on neptunium are the spins alone, without the orbital moments that spin–orbit coupling brings. The real moments on neptunium, and their order, may be quite different, or they may vanish.", "In our tests on five chlorides and bromides, the gap in r²SCAN with a U was up to 1.5 eV too narrow.", "r²SCAN+U can choose the wrong magnetic order, or give one to a crystal that really has none."], "values": {"mean_charges_e": {"Li": 0.92, "Mn": 1.47, "Np": 2.37, "Cl": -0.71}, "charges_of_unlike_sites_e": {"Cl1": -0.81, "Cl2": -0.68, "Cl3": -0.67}, "mean_basin_volumes_Å3": {"Li": 3.9, "Mn": 11.6, "Np": 18.3, "Cl": 31.7}}, "structure": {"cell": {"a": 6.046, "b": 7.718, "c": 6.257, "beta": 94.55}, "sites": [["Li", "2i", 0, 0.2203, 0], ["Mn", "1g", 0.5, 0, 0.5], ["Np", "1h", 0.5, 0.5, 0.5], ["Cl", "2m", 0.2265, 0, 0.1873], ["Cl", "2n", 0.2159, 0.5, 0.1683], ["Cl", "4o", 0.2788, 0.249, 0.6723]], "relaxed_in": "r²SCAN+U (U = 1.7 eV on Mn and 1 eV on Np)", "starting_structure": "a calculated one from the Alexandria database"}, "ground_state": {"method": "r²SCAN+U", "program": "our DFT code", "energy_above_hull_meV_per_atom": 29, "magnetic_order": "antiferromagnetic"}, "notes_on_the_results": {"notes": ["The remaining notes are on the crystal's structure and ground state.", "The crystal's relaxation began in space group P-1 with 12 atoms in the primitive cell, and ended within 0.03 Å of the higher symmetry of space group P2/m."]}, "run_times": {"this_property": ["Our DFT code, r²SCAN+U single point with Bader charges (24 atoms, 72 k-points, spin-polarised): 79 s on 16 vCPUs (Intel Xeon)."]}}